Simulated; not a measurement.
{"formula": "Ag2ZnSiO4", "space_group": "I-4", "property": "elastic stiffness", "method": {"name": "r²SCAN, from the stresses under strains of about 1% with the atoms relaxed, at 0 K", "program": "dft", "known_error": "In our tests of r²SCAN on semiconductors and insulators without moments, the bulk modulus was typically 6% from the measured one (167 crystals), and the shear modulus 4%, mostly too high (57)."}, "notes": ["The constants are the independent ones, in Voigt's notation, with x along a and y in the plane of a and b.", "The first three moduli are a polycrystal's, as Hill's means of Reuss's and Voigt's bounds, and they give the sound speeds and the Debye temperature. The hydrostatic bulk modulus is a single crystal's, in the limit of zero pressure. The minimum conductivity is Cahill's estimate of what vibrations alone would carry in the same solid fully disordered, at high temperature, and isn't the crystal's.", "An elastically stable crystal can still have unstable vibrations.", "The remaining notes are on the crystal's structure and ground state.", "r²SCAN puts Cu's and Ag's filled d levels too high, so such a compound's gap is typically 0.8 to 1.5 eV too narrow, and can close."], "structure": {"cell": {"a": 4.996, "c": 8.272}, "sites": [["Ag", "2a", 0, 0, 0], ["Ag", "2c", 0, 0.5, 0.25], ["Zn", "2b", 0, 0, 0.5], ["Si", "2d", 0, 0.5, 0.75], ["O", "8g", 0.1519, 0.2773, 0.6376]], "relaxed_in": "r²SCAN", "starting_structure": "a calculated one from the Alexandria database"}, "values": {"bulk_modulus_GPa": 118, "shear_modulus_GPa": 15.0, "young_modulus_GPa": 43.1, "poisson_ratio": 0.44, "elastically_stable": true, "elastic_constants_GPa": {"C11": 146, "C12": 122, "C13": 104, "C33": 122, "C44": 11.4, "C66": 29.9, "C16": -3.2}, "density_g_per_cm3": 6.0, "hydrostatic_bulk_modulus_GPa": 116, "bulk_modulus_bounds_GPa": [116, 120], "shear_modulus_bounds_GPa": [13.8, 16.1], "universal_anisotropy_index": 0.86, "bulk_over_shear_modulus": 7.86, "young_moduli_along_x_y_z_GPa": [36.9, 36.9, 40.9], "linear_compressibilities_along_x_y_z_per_TPa": [1.61, 1.61, 5.43], "longitudinal_sound_speed_km_per_s": 4.79, "transverse_sound_speed_km_per_s": 1.58, "mean_sound_speed_km_per_s": 1.8, "debye_temperature_K": 228, "minimum_lattice_thermal_conductivity_W_per_m_K": 0.8}, "ground_state": {"method": "r²SCAN", "program": "dft", "energy_above_hull_meV_per_atom": 14, "magnetic_order": "none"}, "run_times": {"this_property": ["r²SCAN relaxation in a fixed cell for the elastic constants, 5 runs (8 atoms, 576 k-points): from 11 s (2 steps) to 47 s (6 steps) on 16 vCPUs (AMD EPYC), summing to 2.6 min.", "r²SCAN single point for the elastic constants (8 atoms, 576 k-points): 16 s on 4 vCPUs (AMD EPYC).", "Together these used 43 vCPU-minutes."]}}